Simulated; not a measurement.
{"material": "amorphous SiO₂/largely crystalline HfO₂ with an oxide layer of 75% Y and 25% Ta", "family": "dipole layers between amorphous silica and largely crystalline hafnia", "design": {"dopant": "Y", "codopant": "Ta", "share": 25}, "added_cations_1e14_per_cm2": {"Ta": 1.81, "Y": 5.44}, "method": "Learned potentials made this structure. NEP89 quenched the two films, and PET-MAD relaxed them, and then, with every mass set to 25 u, melted the middle of the stack at 5000 K, held it at 3200 K for 4.5 ps, cooled it to 1400 K in 9 ps and then to 100 K, and relaxed it. r²SCAN at 500 eV (PAW, Γ point, dipole correction) then relaxed it for up to 12 steps, towards 0.12 eV/Å. Atoms tagged 0 stayed where the potentials put them, and those tagged 2 moved as one body. The undoped stacks' and crystalline oxides' values were calculated beforehand in the DFT code, with the same PAW files. A threshold shift is the vacuum step of a blank, which is the same stack with a layer of HfO₂, less this stack's.", "check_against_measurements": "This method missed its check: for six elements, differences between mean shifts were 0.32 V off, where 0.25 was allowed and predicting no change gives 0.44. That supports a large change's direction, and not its size. The other quantities are unchecked. Measured with Y alone, in other stacks: −0.14 V for 0.1 nm of its oxide, and −0.22 V for 0.7 nm (Zheng et al., IEEE Transactions on Electron Devices, 2022).", "limits": "There is no silicon channel, gate metal or fixed charge, and the layer was put at the interface by hand. The potentials have no explicit long-range electrostatics. PET-MAD's energies favour large dipoles more than r²SCAN's do, so it probably exaggerates differences between layers. The slab's free faces can set its gap. The melt's height is fixed by an assumed volume for each oxide, which the added thickness mostly repeats.", "note": "This is one small glass. Its step scatters from glass to glass by 0.6 to 1.2 V, depending on the layer, so only the mean of many is a prediction. A state's shares are as the DFT code divides it among the atoms, and another division would give other shares.", "zero_of_the_shifts": "The blank only adds HfO₂ to HfO₂, which should shift nothing, yet its vacuum step lies 0.26 ± 0.05 V from that of the stack with no layer, for an unknown cause. So the zero of these shifts is unsure by about that much, and those from the blank were mostly more negative than the measured ones. This layer's mean shift is negative from the blank and positive from the stack with no layer, so the calculation doesn't show which way it moves a threshold.", "threshold_shift_of_all_cells_V": {"mean": -0.205, "standard_error": 0.072, "cells": 128, "mean_from_the_stack_with_no_layer": 0.06}, "r2SCAN": {"vacuum_step_hafnia_less_silica_eV": -1.402, "slab_gap_eV": 3.793, "highest_filled_state_shares": {"O": 0.95, "Si": 0.0, "Hf": 0.04, "Ta": 0.0, "Y": 0.01}, "lowest_empty_state_shares": {"O": 0.39, "Si": 0.0, "Hf": 0.61, "Ta": 0.0, "Y": 0.0}, "threshold_shift_V": -0.42, "largest_force_left_eV_per_angstrom": 0.095, "dopants": {"Ta": {"effective_coordination_number": 4.71, "oxygen_bond_angstrom": 1.919, "share_of_its_oxygens_on_Si": 0.33, "share_of_its_oxygens_on_Hf": 0.22}, "Y": {"effective_coordination_number": 5.18, "oxygen_bond_angstrom": 2.244, "share_of_its_oxygens_on_Si": 0.39, "share_of_its_oxygens_on_Hf": 0.57}}, "Si_O_Si_bridges": 41, "oxygens_on_one_Si": 14, "O_O_bonds": 0}, "structure_from_the_learned_potentials": {"cell_angstrom": [10.5, 10.5, 29.0], "elements": "O O Si O O O O O O Si Si Si Si O O Si O Si O O O Si Si O O Si O O Si O O O O Si O Si Si O O Si O O O O O O O O Si O O O Si O O O O Si Si Si Si O Si Si O O O O O Si O O Hf O O Hf O Hf Hf O O O Hf Hf O O Hf O Hf O Hf O O O Hf O Hf O O O O O Hf O O O O O O O O O O O O O O O O Hf O O Hf Hf O O O Hf O O Hf Hf O O O Hf O O Hf Hf O Hf Hf Hf O O O O O Ta Y O O Y Y O O Ta Y O O O Y O Y O", "tags": "1100100101001000111011101110101010011110011010010110010101100001001110102121212121212111222222121111122122221112111121111112112222112222122121221111111111111111111111", "positions_angstrom": [[7.935, 4.288, 14.195], [4.355, 8.612, 9.74], [0.344, 5.976, 6.026], [9.718, 9.804, 5.215], [2.975, 2.112, 8.647], [4.152, 6.838, 7.713], [7.251, 0.693, 5.099], [9.519, 4.04, 10.741], [0.529, 8.757, 7.333], [5.957, 7.352, 14.9], [0.458, 9.596, 8.706], [3.5, 6.407, 6.286], [7.051, 5.087, 13.13], [6.832, 5.11, 6.576], [0.654, 3.058, 7.758], [5.507, 4.121, 6.445], [6.705, 10.384, 9.572], [9.251, 8.292, 10.921], [7.897, 5.414, 9.009], [6.113, 8.684, 7.719], [0.948, 2.314, 10.299], [4.026, 3.31, 9.055], [8.622, 5.373, 10.462], [4.323, 5.068, 5.829], [2.315, 6.985, 10.224], [2.851, 8.483, 10.51], [8.394, 5.263, 18.19], [5.189, 3.599, 7.953], [1.337, 2.007, 8.76], [5.562, 2.706, 5.573], [7.492, 5.329, 11.61], [8.28, 10.356, 7.302], [7.779, 8.602, 11.451], [6.818, 10.139, 7.986], [4.544, 0.043, 5.183], [10.374, 9.185, 13.548], [5.092, 10.301, 14.569], [5.427, 0.597, 13.163], [9.686, 9.163, 9.604], [5.759, 1.071, 5.736], [3.595, 9.379, 7.333], [6.863, 7.637, 16.235], [4.623, 3.065, 10.585], [9.48, 6.137, 6.956], [5.976, 0.6, 15.671], [8.721, 3.647, 7.306], [3.735, 7.748, 5.324], [1.785, 9.391, 9.707], [0.486, 8.895, 5.699], [0.578, 2.98, 12.808], [9.486, 6.717, 10.561], [1.92, 6.02, 6.504], [4.563, 8.34, 8.137], [5.767, 3.998, 12.931], [1.916, 9.595, 5.254], [3.106, 4.656, 9.182], [0.292, 7.362, 5.13], [2.696, 5.474, 10.512], [4.404, 3.876, 12.001], [8.717, 0.44, 5.831], [3.476, 9.358, 5.705], [0.119, 4.393, 5.547], [10.071, 3.192, 6.542], [0.453, 3.499, 11.261], [9.642, 1.796, 5.829], [0.574, 0.648, 8.329], [1.439, 4.77, 11.207], [10.374, 8.535, 12.086], [3.019, 3.481, 15.78], [8.234, 5.179, 7.443], [10.294, 9.649, 16.842], [5.866, 0.78, 7.332], [6.556, 5.933, 22.374], [2.085, 5.718, 14.064], [4.807, 7.046, 22.083], [8.799, 8.468, 16.278], [6.555, 4.56, 23.846], [4.745, 4.492, 19.79], [1.309, 3.269, 23.474], [4.825, 0.934, 18.185], [3.058, 4.56, 23.845], [6.58, 5.6, 20.268], [8.308, 8.519, 23.47], [10.11, 1.166, 17.585], [1.31, 9.774, 21.888], [0.993, 7.882, 19.16], [8.335, 3.991, 19.81], [8.561, 1.737, 13.336], [3.056, 5.933, 22.372], [3.057, 9.81, 23.846], [10.057, 0.686, 22.37], [10.057, 4.562, 23.847], [3.057, 2.119, 23.901], [6.557, 7.369, 23.899], [1.541, 9.714, 19.742], [1.309, 4.524, 21.891], [10.114, 6.591, 18.451], [10.042, 3.122, 20.338], [6.307, 3.218, 19.248], [3.351, 8.708, 12.017], [1.049, 1.184, 15.796], [8.305, 4.524, 21.892], [8.308, 3.269, 23.474], [1.098, 8.594, 14.458], [10.057, 2.121, 23.898], [3.056, 7.369, 23.897], [4.807, 1.798, 22.084], [10.057, 7.372, 23.898], [8.022, 0.123, 17.842], [10.093, 0.048, 19.759], [3.437, 8.619, 19.362], [8.306, 9.774, 21.886], [4.574, 6.665, 15.196], [6.285, 8.678, 19.446], [1.854, 0.123, 17.972], [3.043, 0.492, 20.335], [8.307, 7.049, 22.083], [2.996, 5.714, 20.28], [2.5, 7.935, 16.737], [1.753, 9.696, 16.105], [4.635, 5.882, 18.284], [3.175, 3.291, 19.335], [6.68, 1.77, 17.754], [6.557, 0.683, 22.374], [6.742, 6.534, 13.743], [1.297, 5.431, 18.197], [10.056, 9.812, 23.84], [1.308, 8.519, 23.47], [4.807, 9.771, 21.889], [1.309, 1.801, 22.083], [8.1, 9.723, 19.651], [1.219, 4.04, 19.756], [4.808, 4.522, 21.889], [6.558, 2.119, 23.9], [6.558, 9.81, 23.845], [4.808, 8.517, 23.473], [0.869, 2.65, 18.18], [8.307, 1.8, 22.083], [3.057, 0.684, 22.375], [2.832, 6.904, 18.434], [1.307, 7.049, 22.082], [4.81, 10.103, 19.719], [10.056, 5.934, 22.375], [4.808, 3.268, 23.472], [6.643, 0.568, 20.237], [0.229, 3.657, 15.098], [0.284, 0.244, 13.409], [9.067, 1.82, 15.868], [6.697, 3.135, 16.341], [10.156, 1.83, 14.236], [8.776, 4.114, 16.271], [9.987, 5.635, 20.222], [3.954, 5.397, 11.571], [6.637, 6.814, 18.433], [6.71, 2.235, 14.298], [8.999, 8.965, 14.378], [3.542, 10.013, 15.038], [2.016, 3.944, 14.326], [2.876, 2.108, 17.494], [9.664, 6.733, 16.427], [8.615, 2.594, 18.231], [8.636, 8.051, 18.543], [3.07, 7.645, 14.029], [5.628, 8.784, 14.135], [5.954, 9.628, 11.373], [3.285, 3.252, 12.97]]}, "structure_after_r2SCAN": {"cell_angstrom": [10.5, 10.5, 29.0], "elements": "O O Si O O O O O O Si Si Si Si O O Si O Si O O O Si Si O O Si O O Si O O O O Si O Si Si O O Si O O O O O O O O Si O O O Si O O O O Si Si Si Si O Si Si O O O O O Si O O Hf O O Hf O Hf Hf O O O Hf Hf O O Hf O Hf O Hf O O O Hf O Hf O O O O O Hf O O O O O O O O O O O O O O O O Hf O O Hf Hf O O O Hf O O Hf Hf O O O Hf O O Hf Hf O Hf Hf Hf O O O O O Ta Y O O Y Y O O Ta Y O O O Y O Y O", "tags": "1100100101001000111011101110101010011110011010010110010101100001001110102121212121212111222222121111122122221112111121111112112222112222122121221111111111111111111111", "positions_angstrom": [[7.87, 4.33, 14.007], [4.335, 8.634, 9.734], [0.344, 5.976, 6.026], [9.718, 9.804, 5.215], [2.997, 2.056, 8.54], [4.152, 6.838, 7.713], [7.251, 0.693, 5.099], [9.477, 3.992, 10.576], [0.529, 8.757, 7.333], [5.818, 7.407, 14.668], [0.458, 9.596, 8.706], [3.5, 6.407, 6.286], [6.948, 5.119, 12.98], [6.832, 5.11, 6.576], [0.654, 3.058, 7.758], [5.507, 4.121, 6.445], [6.722, 10.415, 9.562], [9.196, 8.224, 10.793], [7.832, 5.442, 8.966], [6.113, 8.684, 7.719], [1.043, 2.34, 10.256], [3.994, 3.278, 8.996], [8.598, 5.345, 10.379], [4.323, 5.068, 5.829], [2.318, 6.998, 10.014], [2.81, 8.468, 10.46], [8.203, 5.395, 17.901], [5.189, 3.599, 7.953], [1.367, 1.992, 8.714], [5.562, 2.706, 5.573], [7.44, 5.304, 11.481], [8.28, 10.356, 7.302], [7.703, 8.465, 11.288], [6.818, 10.139, 7.986], [4.544, 0.043, 5.183], [10.24, 9.291, 13.349], [4.964, 10.378, 14.388], [5.337, 0.669, 12.996], [9.644, 9.129, 9.513], [5.759, 1.071, 5.736], [3.595, 9.379, 7.333], [6.708, 7.762, 15.989], [4.546, 3.037, 10.533], [9.48, 6.137, 6.956], [5.905, 0.622, 15.484], [8.721, 3.647, 7.306], [3.735, 7.748, 5.324], [1.757, 9.421, 9.709], [0.486, 8.895, 5.699], [0.5, 3.086, 12.671], [9.507, 6.655, 10.477], [1.92, 6.02, 6.504], [4.563, 8.34, 8.137], [5.673, 4.027, 12.819], [1.916, 9.595, 5.254], [3.04, 4.601, 9.073], [0.292, 7.362, 5.13], [2.65, 5.489, 10.36], [4.303, 3.892, 11.912], [8.717, 0.44, 5.831], [3.476, 9.358, 5.705], [0.119, 4.393, 5.547], [10.071, 3.192, 6.542], [0.434, 3.547, 11.109], [9.642, 1.796, 5.829], [0.574, 0.648, 8.329], [1.353, 4.859, 11.055], [10.29, 8.527, 11.957], [2.878, 3.632, 15.665], [8.234, 5.179, 7.443], [10.136, 9.784, 16.595], [5.866, 0.78, 7.332], [6.35, 6.08, 22.068], [1.883, 5.779, 13.899], [4.602, 7.193, 21.777], [8.614, 8.646, 16.033], [6.349, 4.707, 23.54], [4.549, 4.633, 19.495], [1.103, 3.416, 23.168], [4.621, 1.046, 17.898], [2.852, 4.707, 23.538], [6.379, 5.74, 19.969], [8.102, 8.666, 23.164], [9.92, 1.272, 17.347], [1.104, 9.921, 21.581], [0.799, 8.013, 18.837], [8.119, 4.124, 19.521], [8.479, 1.787, 13.025], [2.85, 6.08, 22.065], [2.851, 9.957, 23.54], [9.852, 0.833, 22.064], [9.851, 4.709, 23.54], [2.852, 2.266, 23.594], [6.352, 7.516, 23.592], [1.343, 9.826, 19.468], [1.103, 4.671, 21.584], [9.918, 6.722, 18.153], [9.826, 3.268, 20.064], [6.097, 3.352, 18.964], [3.207, 8.647, 11.987], [0.905, 1.297, 15.527], [8.1, 4.671, 21.585], [8.102, 3.416, 23.167], [0.919, 8.702, 14.304], [9.852, 2.268, 23.592], [2.851, 7.516, 23.59], [4.602, 1.944, 21.777], [9.852, 7.519, 23.592], [7.853, 0.23, 17.567], [9.894, 0.178, 19.478], [3.224, 8.743, 19.078], [8.1, 9.921, 21.58], [4.478, 6.66, 14.998], [6.086, 8.812, 19.134], [1.647, 0.253, 17.722], [2.841, 0.628, 20.031], [8.101, 7.195, 21.776], [2.799, 5.874, 19.981], [2.403, 8.045, 16.422], [1.607, 9.839, 15.867], [4.443, 6.017, 17.997], [2.965, 3.434, 19.105], [6.49, 1.862, 17.494], [6.351, 0.83, 22.067], [6.638, 6.588, 13.543], [1.097, 5.559, 17.897], [9.851, 9.959, 23.533], [1.103, 8.666, 23.164], [4.601, 9.918, 21.583], [1.103, 1.948, 21.777], [7.895, 9.848, 19.371], [0.997, 4.177, 19.468], [4.602, 4.669, 21.582], [6.352, 2.266, 23.593], [6.352, 9.957, 23.539], [4.602, 8.664, 23.166], [0.663, 2.771, 17.92], [8.101, 1.947, 21.776], [2.851, 0.83, 22.068], [2.64, 7.02, 18.148], [1.101, 7.196, 21.775], [4.603, 10.218, 19.426], [9.85, 6.081, 22.068], [4.602, 3.415, 23.166], [6.438, 0.704, 19.927], [0.077, 3.734, 14.937], [0.186, 0.334, 13.147], [8.882, 1.885, 15.589], [6.53, 3.214, 16.089], [10.035, 1.908, 13.991], [8.637, 4.187, 16.055], [9.787, 5.77, 19.926], [3.89, 5.406, 11.433], [6.446, 6.941, 18.132], [6.684, 2.236, 14.091], [8.828, 9.158, 14.139], [3.417, 10.176, 14.861], [1.866, 4.016, 14.198], [2.702, 2.218, 17.303], [9.491, 6.921, 16.149], [8.42, 2.705, 17.967], [8.453, 8.18, 18.288], [2.888, 7.666, 13.984], [5.455, 8.843, 13.929], [5.956, 9.627, 11.321], [3.168, 3.304, 12.876]]}, "run_times": ["melt and quench of 2 cells with the learned potential PET-MAD, 64 runs (166 atoms): 3,038 to 5,411 s each on 4 vCPUs (AMD EPYC).", "r²SCAN relaxation, 128 runs (166 atoms): 117 to 782 s each on 16 vCPUs (AMD EPYC, Intel Xeon).", "HSE06 single point, 4 runs (166 atoms): 373 to 841 s each on 16 vCPUs (AMD EPYC, Intel Xeon)."]}